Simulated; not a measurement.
{"formula": "Ag2GeTe2Se", "space_group": "Cmc2_1", "property": "Seebeck coefficient against doping and temperature", "of": {"carriers": "holes"}, "method": {"name": "Boltzmann equation at a constant relaxation time, on r²SCAN's bands with spin–orbit coupling and without rVV10", "program": "The DFT code and BoltzTraP2 26.3.1", "known_error": "In our tests on 18 doped crystals with gaps under 1 eV in r²SCAN, it missed 76 measured coefficients by 24 μV/K in the median, and nine in ten by under 100."}, "notes": ["BoltzTraP2 interpolated the bands from 200 k-points that symmetry leaves distinct, and misses further points near the edges by about 2 meV.", "The undoped values hang on the gap, and the coefficient above all on the assumption that electrons and holes have the same relaxation time.", "Each mass is that of one parabolic band with as many holes and the same conductivity or Seebeck coefficient. Those are of the holes alone, and count the undoped crystal's own among them.", "The values without an axis are for grains of all orientations side by side.", "While one sign of carrier conducts, the coefficient depends on how the relaxation time changes with energy, and not on its length. The second set of values has scattering in proportion to the density of states, which in doped crystals missed measurements by more, nearly always falling short, and sometimes had the wrong sign.", "The highest power factor is sought among the dopings of 10¹⁷ to 10²¹ per cm³ that give the coefficient the carriers' own sign, and leave the Fermi level within 0.5 eV of the gap.", "Doping only moves the Fermi level in the static crystal's bands, which is crude at 10²¹ per cm³. Phonon drag and polarons are left out, and whether the crystal can be so doped or so heated isn't calculated.", "The remaining notes are on the crystal's structure and ground state.", "r²SCAN+rVV10 puts Cu's and Ag's filled d levels too high, so such a compound's gap is typically 0.6 to 1.1 eV too narrow, and can close."], "caution": "Some of these results are doubtful; see the notes after them.", "structure": {"cell": {"a": 13.163, "b": 7.478, "c": 7.023}, "sites": [["Ag", "8b", 0.1513, 0.165, 0], ["Ge", "4a", 0, 0.3503, 0.4902], ["Te", "8b", 0.1616, 0.1884, 0.3897], ["Se", "4a", 0, 0.3504, 0.851]], "relaxed_in": "r²SCAN+rVV10", "starting_structure": "a calculated one from the Alexandria database"}, "values": {"net_doping_per_cm3": [1e+18, 1e+19, 1e+20, 1e+21], "seebeck_coefficient_microvolt_per_K": {"300 K": [207, 372, 190, 44], "600 K": [-109, 79, 250, 83], "900 K": [-69, -31, 207, 114]}, "seebeck_coefficient_with_scattering_by_density_of_states_microvolt_per_K": {"300 K": [-359, 8, 144, 31], "600 K": [-135, -189, -85, 50], "900 K": [-101, -112, -162, 40]}, "seebeck_coefficient_by_axis_microvolt_per_K": {"a": {"300 K": [316, 347, 163, 29], "600 K": [-81, 121, 225, 64], "900 K": [-57, -17, 197, 102]}, "b": {"300 K": [242, 400, 215, 51], "600 K": [-95, 123, 271, 85], "900 K": [-60, -15, 226, 109]}, "c": {"300 K": [113, 380, 198, 46], "600 K": [-127, 33, 253, 90], "900 K": [-80, -46, 200, 124]}}, "conductivity_over_relaxation_time_1e18_per_ohm_m_s": {"300 K": [0.043, 0.26, 2.5, 21], "600 K": [0.68, 0.55, 2.4, 20], "900 K": [1.8, 1.7, 2.5, 18]}, "conductivity_over_relaxation_time_by_axis_1e18_per_ohm_m_s": {"a": {"300 K": [0.041, 0.3, 2.7, 15], "600 K": [0.47, 0.43, 2.1, 13], "900 K": [1.3, 1.3, 2.0, 12]}, "b": {"300 K": [0.029, 0.18, 1.9, 22], "600 K": [0.48, 0.42, 2.1, 20], "900 K": [1.5, 1.4, 2.3, 18]}, "c": {"300 K": [0.059, 0.3, 3.1, 27], "600 K": [1.1, 0.8, 3.0, 26], "900 K": [2.7, 2.5, 3.4, 24]}}, "undoped_seebeck_coefficient_microvolt_per_K": {"300 K": -224, "600 K": -123, "900 K": -73}, "undoped_seebeck_coefficient_with_scattering_by_density_of_states_microvolt_per_K": {"300 K": -256, "600 K": -128, "900 K": -100}, "undoped_seebeck_coefficient_by_axis_microvolt_per_K": {"a": {"300 K": -164, "600 K": -100, "900 K": -61}, "b": {"300 K": -222, "600 K": -114, "900 K": -64}, "c": {"300 K": -248, "600 K": -137, "900 K": -83}}, "undoped_conductivity_over_relaxation_time_1e18_per_ohm_m_s": {"300 K": 0.07, "600 K": 0.72, "900 K": 1.8}, "undoped_conductivity_over_relaxation_time_by_axis_1e18_per_ohm_m_s": {"a": {"300 K": 0.046, "600 K": 0.5, "900 K": 1.3}, "b": {"300 K": 0.045, "600 K": 0.51, "900 K": 1.5}, "c": {"300 K": 0.12, "600 K": 1.1, "900 K": 2.7}}, "undoped_carriers_of_each_sign_per_cm3": {"300 K": 2.3e+17, "600 K": 4.2e+18, "900 K": 2.3e+19}, "fermi_level_below_the_valence_band_top_eV": {"300 K": [-0.1, -0.04, 0.03, 0.19], "600 K": [-0.19, -0.14, -0.02, 0.18], "900 K": [-0.2, -0.19, -0.08, 0.16]}, "conductivity_mass_in_electron_masses": {"300 K": [1.1, 1.1, 1.1, 1.3], "600 K": [1.2, 1.2, 1.2, 1.4], "900 K": [1.3, 1.3, 1.3, 1.6]}, "seebeck_mass_in_electron_masses": {"300 K": [1.9, 1.9, 1.9, 1.5], "600 K": [1.7, 1.7, 1.7, 1.4], "900 K": [1.6, 1.6, 1.6, 1.4]}, "highest_power_factor_over_relaxation_time_1e10_W_per_m_K2_s": {"300 K": 9.6, "600 K": 20, "900 K": 26}, "doping_at_that_power_factor_per_cm3": {"300 K": 2e+20, "600 K": 3e+20, "900 K": 5e+20}, "seebeck_coefficient_at_that_power_factor_microvolt_per_K": {"300 K": 155, "600 K": 163, "900 K": 158}, "gap_of_these_bands_eV": 0.17}, "ground_state": {"method": "r²SCAN+rVV10", "program": "dft", "energy_above_hull_meV_per_atom": 44, "magnetic_order": "none"}, "notes_on_the_results": {"notes": ["The undoped crystal's own electrons and holes change the coefficient by 10 μV/K or more up to 10¹⁸ per cm³ at 300 K, up to 10¹⁹ at 600 K and up to 10²⁰ at 900 K, and the second set's often at heavier doping and lower temperature too. Those values, of which some even have their sign reversed, hang on the gap, and on giving electrons and holes the same relaxation time. r²SCAN usually makes a gap too narrow. HSE06 gives these bands a gap of 0.53 eV.", "The bands have a gap of 0.17 eV, against a gap of 0.19 eV without spin–orbit coupling.", "Within 0.3 eV of their top, the valence bands have maxima at a point near k = (1, 0.17, 0) (2 valleys) and at a point near k = (0.17, 0.07, 0) (2 valleys, in one spin–orbit branch, 0.04 eV lower). Here k is in the reciprocal axes of the conventional cell. Valleys with a barrier of under 15 meV between them count as one. Where the coupling parts the spins, a valley that is named for a point may lie beside it."]}, "run_times": {"this_property": ["r²SCAN single point, 2 runs (12 atoms): 14 s (36 k-points) and 27 s (120 k-points) on 4 vCPUs (AMD EPYC).", "r²SCAN single point with band energies (12 atoms, 72 k-points, bands at 85 k-points): 16 s on 16 vCPUs (AMD EPYC).", "r²SCAN single point with band energies (12 atoms, 72 k-points, bands at 12 k-points): 22 s on 4 vCPUs (AMD EPYC).", "r²SCAN+SOC single point with band energies, 4 runs (12 atoms, 72 k-points): from 38 s (bands at 30 k-points) to 95 s (bands at 109 k-points) on 16 vCPUs (AMD EPYC), summing to 3.8 min.", "BoltzTraP2, band interpolation and Boltzmann transport (12 atoms, 16 bands, 200 irreducible k-points): 9 s on 4 vCPUs (AMD EPYC).", "BoltzTraP2, band interpolation and search for valleys (12 atoms, 16 bands, 200 irreducible k-points): 6 s on 4 vCPUs (AMD EPYC).", "Together these used 71 vCPU-minutes."]}}